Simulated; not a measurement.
{"formula": "DyScSb", "space_group": "P4/nmm", "property": "orbital make-up of the electronic states", "method": {"name": "r²SCAN+rVV10, with Löwdin's projections of the states", "program": "our DFT code", "known_error": "In our tests on 61 crystals, our DFT code and VASP agreed within 0.05 eV on a centre and 1 point on a share nine times in ten, but another choice of orbitals often changes a share by 10 to 60% of itself, and typically moves a centre by 0.1 eV, or by 0.3 for an early metal's d and 0.7 for a metal's p."}, "notes": ["Our DFT code projects the states on free atoms' orbitals, made orthogonal by Löwdin's method, and our own script averages over energy, so counts and shares are approximate.", "A shell's centre is the mean energy of the middle 80% of its filled states, over all its element's atoms, and its marks are the means around their 10% and 90% points. Its count includes its share of the bonds, so a formally empty shell has one too.", "Energies are from the Fermi level, and states are counted down to −17 eV. A shell may have gaps between its marks, so its centre is a mean and needn't be a level. Weight in a distant band can pull a mark far out, and the centre too.", "Densities of states are of both spins, and are converged to about 5%, except beside narrow peaks and in dips. Those at the Fermi level are averaged over about 0.1 eV, so beside a steep edge they take in its tail.", "The rest of the states lies in shells that aren't named, such as most elements' outer s, or in no orbital, as between the atoms. Most metals' empty p shells aren't projected on, so their neighbours' counts and shares take in part of that weight.", "The d shells of Dy and Sc are wide enough to take in part of the neighbours' states, so their weight in the filled states and at the Fermi level can be too high.", "These states are calculated without spin–orbit coupling, which would split Sb 5p.", "The remaining notes are on the crystal's structure and ground state.", "Dy is calculated as trivalent, with its 4f electrons held in the core, so their moment and levels are left out. Its PAW file is pslibrary's, regenerated with an added f projector that was set by agreement with VASP.", "The ground state's values with spin–orbit coupling are our DFT code's without it, plus the changes that VASP finds in r²SCAN, since our DFT code can't add it with our PAW files that hold 4f electrons in the core."], "caution": "The crystal's structure or ground state is in some doubt; see the notes after the results.", "structure": {"origin_choice": 2, "cell": {"a": 4.31, "c": 8.141}, "sites": [["Dy", "2c", 0.25, 0.25, 0.3498], ["Sc", "2a", 0.75, 0.25, 0], ["Sb", "2c", 0.25, 0.25, 0.7342]], "relaxed_in": "r²SCAN+rVV10", "starting_structure": "a calculated one from the Materials Project"}, "values": {"filled_shells": {"Dy 5d": {"electrons_per_atom": 2.3, "centre_eV": -1.97, "lower_mark_eV": null, "upper_mark_eV": -0.3}, "Sc 3d": {"electrons_per_atom": 1.9, "centre_eV": -1.28, "lower_mark_eV": -4.3, "upper_mark_eV": -0.2}, "Sb 5s": {"electrons_per_atom": 1.5, "centre_eV": -9.97, "lower_mark_eV": -10.4, "upper_mark_eV": -9.0}, "Sb 5p": {"electrons_per_atom": 3.8, "centre_eV": -3.25, "lower_mark_eV": -4.6, "upper_mark_eV": -2.1}}, "states_at_the_fermi_level_per_eV_per_atom": 0.63, "mean_states_per_eV_per_atom_in_ranges_from_the_fermi_level": {"−1.5 to 0 eV": 0.67, "−0.3 to 0 eV": 0.69, "0 to 0.3 eV": 0.57, "0 to 1.5 eV": 0.75}, "shares_at_the_fermi_level_percent": {"Sc 3d": 46, "Dy 5d": 42, "Sb 5p": 5, "the rest": 8}, "states_at_the_fermi_level_per_eV_per_atom_of_its_element": {"Dy 5d": 0.79, "Sc 3d": 0.86, "Sb 5s": 0.006, "Sb 5p": 0.087}}, "ground_state": {"method": "r²SCAN+rVV10", "program": "our DFT code", "energy_above_hull_meV_per_atom": 0, "magnetic_order_without_4f_moments": "ferromagnetic", "kind_of_order_is_decided_in_this_method": false}, "notes_on_the_results": {"notes": ["Part of Dy 5d lies far down, among the s bands, which pull its lower mark down to −6.6 eV, so that isn't given as a value.", "Within 1.5 eV of the Fermi level the density of states, per eV and atom and averaged over about 0.1 eV, is highest (1.88) at −0.70 eV. It stays above half of that from −0.88 to −0.53 eV. Within 1.5 eV of the Fermi level it is lowest (0.016) at −1.40 eV.", "The remaining notes are on the crystal's structure and ground state.", "Learned potentials relaxed some other structures of this formula and put them higher, and DFT didn't calculate them, so one may still be lower.", "The magnetic order is undecided, since the lowest states are too close to rank with confidence. DFT often gives a metal weak moments, outside its 4f shells, that the real one lacks, so this one's may not be real."]}, "run_times": {"this_property": ["Our DFT code, r²SCAN+rVV10 single point with density of states (6 atoms, 320 k-points, 1,800-point k-mesh for the density of states, spin-polarised): 26 s on 16 vCPUs (AMD EPYC)."]}}